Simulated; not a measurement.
{"formula": "BiNbO4", "space_group": "Pnna", "property": "the electronic and static permittivities, Born charges and optical vibrations at Γ", "method": {"name": "the dielectric response, starting from the crystal as relaxed in revPBE+D3", "program": "our DFT code", "run_in": "revPBE+D3", "as_run": ["Our DFT code calculated the response to a field and the vibrations at Γ by perturbation theory in revPBE+D3, for the relaxed crystal."], "by_quantity": ["birefringence: revPBE+D3, of the electrons alone, at long wavelengths; in size", "refractive index: revPBE+D3, of the electrons alone, at long wavelengths"], "in_general": "Perturbation theory gives the electronic permittivity and, except in most magnets, the Born charges. Where it can't take the ground state's functional, another stands in. Harmonic vibrations give the ions' part. Against measurements, r²SCAN's electronic permittivity was typically 5% off (HSE06's 2%), at worst 31% high or 66% low, and the top frequency 3%. Across 120 crystals, r²SCAN's static permittivity was typically 4% off below 20, and 21% above. Our DFT code gives the electrons' response and force constants. A repeat uses VASP. Our own scripts take slopes where runs give only forces or Berry phases, impose symmetry and sum rules, find the modes, and apply Gonze and Lee's formulas."}, "notes": ["Our DFT code calculated the response to a field and the vibrations at Γ by perturbation theory in revPBE+D3, for the relaxed crystal."], "caution": "Some of these results are doubtful; see the notes after them.", "structure": {"cell": {"a": 5.735, "b": 11.644, "c": 5.019}, "sites": [["Bi", "4c", 0.25, 0, 0.2256], ["Nb", "4d", 0.6588, 0.25, 0.25], ["O", "8e", 0.0827, 0.0995, 0.916], ["O", "8e", 0.1364, 0.6907, 0.0019]], "relaxed_in": "revPBE+D3", "starting_structure": "a measured one from the Crystallography Open Database"}, "values": {"electronic_permittivity": 6.07, "static_permittivity": null, "refractive_index": 2.463, "birefringence": 0.144, "lowest_optical_vibration_at_Γ_in_cm⁻¹": -10, "highest_vibration_at_Γ_without_the_longitudinal_shift_in_cm⁻¹": 857, "highest_vibration_at_Γ_with_the_longitudinal_shift_in_cm⁻¹": 857}, "notes_on_the_results": {"notes": ["Electronic permittivity ε∞, with the ions held: 5.75 along a, 6.46 along b and 5.99 along c, with a mean of 6.07. Well below the gap and above the vibrations, the mean gives a refractive index of 2.463, and the birefringence is 0.144.", "Born charges in e, as means over directions: Bi +4.59 (principal values +4.11, +4.23 and +5.42), Nb +7.13 (principal values +6.41, +7.42 and +7.57), O1 −2.91 (principal values −4.90, −2.82 and −1.02), O2 −2.95 (principal values −5.43, −2.20 and −1.22).", "The static permittivity is too unsure to count as a result. A polar vibration, at 10i cm⁻¹, is too near zero to tell whether the crystal would distort, since for such a vibration a real frequency under 22 cm⁻¹ can't be told from an imaginary one. From the electrons and the real vibrations alone, the static permittivity would be 22.7 along a, 79.0 along b and 30.2 along c, with a mean of 43.9.", "Optical vibrations at Γ, without the longitudinal shift, run from 10i to 857 cm⁻¹, and number 69. The lowest one's kinetic energy is 60% Bi and 39% O, and the highest one's 97% O. With the field that a long polar wave brings, the polar vibrations reach 770 cm⁻¹ at most, so the highest frequency is still the 857 of one that isn't polar.", "By site, the lowest vibration's kinetic energy is 60% Bi and 34% O2."], "on_the_method": {"caveats": ["The static permittivity is too unsure to count as a result. A polar vibration, at 10i cm⁻¹, is too near zero to tell whether the crystal would distort, since for such a vibration a real frequency under 22 cm⁻¹ can't be told from an imaginary one."]}}, "run_times": {"this_calculation": ["Our DFT code, revPBE+D3 DFPT Γ-point phonons, permittivity and Born charges with their ground state (24 atoms, 24 k-points, 24-point k-mesh for the density and further k-points of its own for the field's response): 42 s on 16 vCPUs (AMD EPYC).", "Our DFT code, revPBE+D3 DFPT Γ-point phonons with their ground state (24 atoms, 120 k-points): 68 s on 16 vCPUs (AMD EPYC).", "Together these used 29 vCPU-minutes."]}}